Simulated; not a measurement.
{"formula": "C6H12N2O3", "space_group": "P-1", "property": "effective masses", "method": {"name": "r²SCAN+rVV10 without spin–orbit coupling or phonons, as the bare bands' conductivity masses, averaged over each edge's carriers at 300 K", "program": "The DFT code and BoltzTraP2 26.3.1"}, "notes": ["A carrier's mass is the harmonic mean over directions.", "The distance to the next band is the least at one k-point, among the states within 0.1 eV of the edge.", "Coordinates of k are in the reciprocal axes of the conventional cell.", "The remaining notes are on the crystal's structure and ground state.", "In a crystal of molecules, the gap in r²SCAN+rVV10 was typically 35 to 45% narrower than by G₀W₀ in our tests."], "structure": {"cell": {"a": 6.855, "b": 7.277, "c": 8.873, "alpha": 98.18, "beta": 104, "gamma": 116.31}, "sites": [["C", "2i", 0.0436, 0.3199, 0.1518], ["C", "2i", 0.1487, 0.3376, 0.0163], ["C", "2i", 0.1658, 0.2344, 0.268], ["C", "2i", 0.2915, 0.2288, 0.0437], ["C", "2i", 0.3324, 0.7383, 0.6313], ["C", "2i", 0.4321, 0.0854, 0.249], ["H", "2i", 0.0205, 0.2617, 0.8941], ["H", "2i", 0.0363, 0.6898, 0.4749], ["H", "2i", 0.0439, 0.0972, 0.2969], ["H", "2i", 0.0733, 0.474, 0.2162], ["H", "2i", 0.1428, 0.7902, 0.8967], ["H", "2i", 0.2566, 0.9633, 0.5655], ["H", "2i", 0.2645, 0.5026, 0.0217], ["H", "2i", 0.2889, 0.3577, 0.3814], ["H", "2i", 0.3673, 0.365, 0.6485], ["H", "2i", 0.3457, 0.9683, 0.3091], ["H", "2i", 0.396, 0.2423, 0.7726], ["H", "2i", 0.4633, 0.0039, 0.1517], ["O", "2i", 0.2665, 0.5472, 0.6226], ["O", "2i", 0.4001, 0.2503, 0.6637], ["O", "2i", 0.3983, 0.1978, 0.9579], ["N", "2i", 0.2035, 0.8034, 0.5424], ["N", "2i", 0.2884, 0.1686, 0.1797]], "relaxed_in": "r²SCAN+rVV10", "starting_structure": "a measured one from the Crystallography Open Database"}, "values": {"electron_mass_mₑ": 5.5, "electron_masses_by_direction_mₑ": {"along [110]": 2.1, "normal to the ab plane": 21, "at 4° from [1−10]": 45}, "electron_density_of_states_mass_mₑ": 9.5, "effective_density_of_conduction_states_at_300_K_per_cm3": 7.3e+20, "conduction_bottom_at": "zone-boundary point k = (0.5, 0, 0)", "distance_to_the_next_conduction_band_eV": 0.05, "hole_mass_mₑ": 4.7, "hole_masses_by_direction_mₑ": {"at 21° from [111]": 2.2, "at 9° from [10−1]": 7.0, "at 12° from b": 22}, "hole_density_of_states_mass_mₑ": 6.4, "effective_density_of_valence_states_at_300_K_per_cm3": 4e+20, "valence_top_at": "Γ", "distance_to_the_next_valence_band_eV": 0.13}, "ground_state": {"method": "r²SCAN+rVV10", "program": "dft", "energy_above_hull_meV_per_atom": 101, "magnetic_order": "none"}, "notes_on_the_results": {"notes": ["The remaining notes are on the crystal's structure and ground state.", "Its volume ends 6% smaller than in the measured structure from which it began. The calculation leaves out thermal and zero-point expansion."], "on_the_method": {"known_error": "We have no test on crystals of molecules or on bands as narrow as its electrons' and holes', whose masses depend strongly on the functional, and whose real carriers often hop as small polarons."}}, "run_times": {"this_property": ["r²SCAN+rVV10 single point with band energies, 6 runs (46 atoms, 36 k-points): from 6 s (bands at 1 k-point) to 29 s (bands at 320 k-points) on 16 vCPUs, summing to 1.7 min.", "BoltzTraP2, band interpolation and Boltzmann transport (46 atoms, 5 bands, 478 irreducible k-points): 8 s on 4 vCPUs (AMD EPYC).", "Together these used 28 vCPU-minutes."]}}